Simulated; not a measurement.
{"material": "amorphous Hf₄₁La₃₇Sc₂₂ oxide", "nominal_atomic_percent": {"Hf": 15.16, "La": 13.68, "O": 63.03, "Sc": 8.13}, "how_its_cells_were_made": "The learned potential PET-MAD-S 1.6 cooled 6 melts of about 100 atoms (starting temperature 4300 to 4500 K) at 95 to 99 K/ps, with its pressure corrected to DFT's, to 45% of their starting temperature, and then to 300 K in a few ps. VASP, in r²SCAN+rVV10 without spin, then relaxed each glass's atoms and volume at 0 K. Springs kept the hot anions from pairing. So fast a quench leaves more disorder than a real glass has, and the composition may really crystallise or unmix.", "cell": "Number 1 of 6. One cell's values scatter about the glass's.", "atoms_in_the_cell": {"Hf": 15, "La": 14, "O": 63, "Sc": 8}, "structure": {"method": "A learned potential's quench, last relaxed in r²SCAN+rVV10 by our DFT code.", "cubic_cell_side_angstrom": 11.217, "positions_angstrom": {"Hf": [[5.31, 7.78, 9.68], [10.52, 6.16, 4.04], [7.42, 9.29, 6.73], [2.87, 6.94, 4.29], [7.2, 3.73, 3.38], [3.18, 2.81, 7.95], [2.27, 11.09, 5.3], [1.51, 5.26, 1.27], [5.75, 1.3, 1.96], [8.97, 3.96, 5.92], [2.49, 10.66, 1.97], [6.76, 6.76, 3.14], [8.83, 0.62, 0.86], [4.24, 8.81, 7.15], [11.08, 1.49, 6.57]], "La": [[8.55, 6.28, 8.76], [3.26, 3.04, 4.18], [11.14, 8.61, 11.19], [5.68, 4.59, 11.09], [10.51, 2.83, 9.89], [6.02, 0.21, 9.79], [2.26, 5.88, 9.4], [0.03, 8.48, 6.86], [5.8, 1.25, 6.3], [5.34, 5.54, 6.62], [5.14, 9.56, 3.83], [2.84, 2.45, 0.13], [2.18, 10.86, 9.09], [10.96, 2.8, 2.96]], "O": [[3.96, 9.4, 1.69], [6.58, 5.3, 4.5], [3.54, 5.21, 4.79], [3.81, 1.0, 2.17], [6.79, 9.17, 9.96], [5.4, 2.17, 0.13], [7.25, 5.14, 1.82], [1.76, 1.93, 9.17], [0.14, 9.62, 9.1], [4.38, 9.67, 9.0], [5.87, 7.29, 0.44], [6.37, 0.39, 3.75], [7.48, 11.01, 7.9], [2.15, 6.84, 2.42], [10.83, 5.23, 2.12], [6.23, 7.91, 7.61], [9.04, 8.72, 7.82], [9.23, 10.06, 11.16], [8.9, 6.94, 2.92], [7.94, 2.04, 2.3], [0.24, 6.5, 8.06], [9.04, 4.67, 10.48], [2.53, 9.56, 4.01], [7.07, 8.77, 2.47], [4.36, 1.13, 8.28], [3.92, 7.01, 8.05], [3.45, 7.7, 10.52], [3.96, 0.79, 4.96], [10.51, 8.41, 4.32], [1.1, 6.82, 5.28], [1.91, 3.43, 2.22], [6.24, 5.94, 9.34], [0.2, 10.83, 5.72], [9.13, 4.35, 3.86], [1.84, 1.74, 6.35], [6.83, 11.09, 0.9], [9.77, 5.88, 5.89], [9.4, 10.85, 2.82], [8.93, 7.37, 11.18], [0.71, 9.67, 1.87], [4.57, 3.23, 6.44], [7.18, 8.03, 4.91], [10.43, 0.83, 8.27], [0.78, 6.58, 11.16], [7.68, 4.65, 7.22], [7.45, 2.63, 5.12], [5.53, 10.08, 6.2], [2.19, 4.49, 7.43], [4.81, 7.15, 3.07], [9.89, 1.92, 5.03], [10.43, 1.83, 0.83], [3.53, 5.26, 0.65], [8.48, 1.13, 10.17], [10.5, 3.46, 7.2], [0.46, 4.37, 4.62], [2.22, 0.1, 0.11], [1.34, 0.65, 3.5], [8.41, 10.37, 5.27], [3.9, 3.85, 9.49], [5.36, 3.11, 2.88], [1.12, 4.0, 10.87], [2.44, 9.75, 6.88], [4.23, 7.81, 5.44]], "Sc": [[8.61, 8.93, 3.79], [8.3, 0.81, 4.17], [7.52, 8.8, 0.48], [9.25, 10.63, 9.05], [0.6, 5.14, 6.55], [11.21, 10.21, 3.61], [9.14, 5.71, 1.0], [3.91, 7.4, 1.21]]}}, "density": {"method": "The volume that VASP's r²SCAN+rVV10 gave after the learned potential's quench.", "known_error": "It was 4% from the measured density (root mean square) in 45 oxide glasses and dense films.", "g_per_cm3": 7.05}, "thermal_conductivity": {"method": "Calculated by the harmonic theory of Allen and Feldman, in r²SCAN+rVV10 without spin, by our plane-wave PAW DFT code. That relaxed the cell's atoms again at its volume, to 0.003 eV/Å, and found its force constants by perturbation theory, at 500 eV and Γ. They were interpolated to 4×4×4 wavevectors, with the long-ranged forces of the Born charges. A mode's diffusivity sums its couplings to the others by the heat flux, and we gave that sum's delta function a Gaussian's standard deviation of 1 meV, which is four spacings of the lower half of the modes. The modes have Bose–Einstein statistics, and the structure is frozen at every temperature. Anharmonicity, the long free paths of sound waves, any electrons' heat and a film's interfaces are left out.", "known_error": "It usually reads low, and it failed its check on films. For about 55 bulk oxide glasses at room temperature, it gave a median 0.8 of the measured value, and 0.65 to 1.1 for eight in ten. About a quarter of those were measured as diffusivities, which we multiplied by our own heat capacities. For 19 oxide and nitride films the median was 0.8 too, but that range was 0.5 to 1.6, and it predicted the changes between one laboratory's films no better than assuming none. In–Zn and In–Ga–Zn oxides read 0.45 to 0.75, and no oxide of Hf or Zr could be checked. Other temperatures are nearly unchecked, and the cold values can be much lower still, as Si₃N₄'s was at 100 K.", "at_300_k_w_per_m_k": 0.745, "along_x_y_and_z_at_300_k_w_per_m_k": [0.705, 0.734, 0.796], "by_temperature_w_per_m_k": {"100 K": 0.379, "150 K": 0.522, "200 K": 0.625, "250 K": 0.696, "300 K": 0.745, "400 K": 0.804, "500 K": 0.836, "600 K": 0.854}}, "dielectric_response": {"method": "Perturbation theory in r²SCAN+rVV10 by our DFT code, on a shifted 2×2×2 mesh, with the ions' part from the harmonic modes at Γ. One soft mode can dominate that part in a cell.", "known_error": "These weren't themselves checked against measurements. In 356 oxide cells both constants were a median 2% above those of a method in VASP, whose static constant erred by about 25% against measured oxides. That one was 1.6 to 1.8 times too high for five of nine films with much La or Zr, and only 0.4 to 0.6 of the four highest measured constants, those of Nb₂O₅, SrTa₂O₆, LaLuO₃ and a bismuth borate.", "electronic_dielectric_constant": 4.23, "static_dielectric_constant": 23.5, "mean_born_charges_e": {"Hf": 4.8, "La": 4.21, "O": -2.54, "Sc": 3.66}}, "run_times": ["r²SCAN+rVV10 relaxation, perturbation theory with a field and Allen–Feldman sums in our DFT code (100 atoms): 1,035 s on 16 vCPUs (AMD EPYC)."]}